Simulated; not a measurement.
{"formula": "Rb2GaPu3O12", "space_group": "C2/m", "property": "magnetic ground state among collinear orders", "method": {"name": "r²SCAN+U (U = 1 eV on Pu)", "program": "dft", "known_error": "Our tests don't give its error for the magnetic order of a compound of Np or Pu, and it can choose the wrong order, or give one to a crystal that really has none."}, "notes": ["The moments are spins alone, and a site's is that within a sphere whose radius is about 0.4 of its atom's shortest bond.", "A label such as Pu1 counts that element's sites, in the structure's order.", "The values with spin–orbit coupling rest on a further run, with no atom moved and the spins started along c. All the others leave it out. A small change in an actinide's spin doesn't show that the coupling matters little.", "The moments on plutonium are the spins alone, without the orbital moment, which opposes the spin and is usually as large or larger. The real moments on plutonium, and their order, may be quite different, or they may vanish.", "With spin–orbit coupling a gap in r²SCAN+U is usually too narrow, so it needn't be nearer the real one than the gap without.", "With a U, an order of the f orbitals can distort a crystal far more than it really does."], "caution": "Some of these results are doubtful; see the notes after them.", "structure": {"cell": {"a": 12.317, "b": 7.81, "c": 7.359, "beta": 120.51}, "sites": [["Rb", "4i", 0.3561, 0, 0.6027], ["Ga", "2a", 0, 0, 0], ["Pu", "2c", 0, 0, 0.5], ["Pu", "4e", 0.25, 0.25, 0], ["O", "4i", 0.0567, 0, 0.294], ["O", "4i", 0.3235, 0, 0.0708], ["O", "8j", 0.1256, 0.1842, 0.0617], ["O", "8j", 0.128, 0.1823, 0.6636]], "relaxed_in": "r²SCAN+U (U = 1 eV on Pu)", "starting_structure": "a calculated one from the Alexandria database"}, "values": {"magnetic_order": "ferrimagnetic", "kind_of_order_is_decided_in_this_method": false, "net_moment_μB_per_formula_unit": 3.0, "magnetisation_T": 0.11, "site_moments_μB": {"Pu1": -1.19, "Pu2": 1.94, "O3": -0.12, "O1": 0.05, "O4": 0.04, "O2": -0.15}, "with_spin_orbit": {"sizes_of_spin_moments_μB": {"Pu": {"from": 1.09, "to": 1.76}}, "net_spin_moment_μB_per_formula_unit": 2.79}, "without_it_on_the_same_k_points": {"sizes_of_spin_moments_μB": {"Pu": {"from": 1.19, "to": 1.94}}, "net_spin_moment_μB_per_formula_unit": 3.0}, "list_of_orders": [{"order": "the ground state's order (spins opposed in none of the Pu2–Pu2 pairs at 3.91 Å, all of the Pu1–Pu2 pairs at 3.92 Å and none of the Pu2–Pu2 pairs at 6.16 Å)", "energy_meV_per_magnetic_atom": -4.3}, {"order": "spins opposed in none of the Pu2–Pu2 pairs at 3.91 Å, none of the Pu1–Pu2 pairs at 3.92 Å and all of the Pu2–Pu2 pairs at 6.16 Å", "energy_meV_per_magnetic_atom": -4.1}, {"order": "spins opposed in none of the Pu2–Pu2 pairs at 3.91 Å, all of the Pu1–Pu2 pairs at 3.92 Å and all of the Pu2–Pu2 pairs at 6.16 Å", "energy_meV_per_magnetic_atom": -3.1}, {"order": "parallel spins", "energy_meV_per_magnetic_atom": 0}, {"order": "spins opposed in all of the Pu2–Pu2 pairs at 3.91 Å, half of the Pu1–Pu2 pairs at 3.92 Å and all of the Pu2–Pu2 pairs at 6.16 Å", "energy_meV_per_magnetic_atom": 16.1}]}, "ground_state": {"method": "r²SCAN+U", "program": "dft", "energy_above_hull_meV_per_atom": 117}, "notes_on_the_results": {"notes": ["By their coarse meshes of k-points, the list's energies can be several meV off.", "The crystal's relaxation began in space group R-3m with 18 atoms in the primitive cell, and didn't keep that symmetry.", "The magnetic order is undecided, since the lowest states are too close to rank with confidence. One of them has opposed spins and no net moment, and the values are for another. Spins are opposed in all of the Pu1–Pu2 pairs at 3.92 Å.", "This is the lowest state found from 11 collinear starts. The list's distances and energies, per Pu, are from rougher runs with fewer k-points, on the structure relaxed from parallel spins. With the full k-points, and relaxed only where that promised a gain, this state lies 4.3 meV per Pu below parallel spins. Relaxing this order promised next to no gain, so its structure is the one to which the parallel start relaxed. The list leaves out further states, from −2.9 up.", "The electrons with a U may settle in several states, and this is the lowest that a search found in this cell. The orbitals with a U have less symmetry than the starting structure, and the atoms were free to follow. A run that starts from free atoms' orbitals, with high parallel spins, ends instead in a metal. That lies 7 meV per atom above the lowest state that a search of the orbitals finds, with both on a starting guess that a learned potential had relaxed and DFT hadn't."]}}